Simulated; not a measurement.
{"material": "amorphous Ta₇₈Ge₂₂ oxide", "family": "optical oxide films and glasses", "design": {"base": "Ta", "second": "Ge", "second_percent": 22, "third": null, "third_percent": 0, "fourth": null, "fourth_percent": 0}, "nominal_atomic_percent": {"Ge": 6.49, "O": 70.5, "Ta": 23.01}, "method": "One cell of this glass, which learned potentials quenched from the melt and DFT then relaxed. One cell's values scatter about the glass's. Springs kept the hot anions from pairing. So fast a quench leaves more disorder than a real glass has, and the composition may really crystallise or unmix. VASP then calculated the cells in r²SCAN+rVV10 at one k-point, without spin. A cell counts as relaxed if no force is over 0.15 eV/Å. A learned potential proposes how the ions follow a strain or a field, and directions in which it slides are pinned. That can leave one cell's modulus a fifth too high. The moduli are Voigt's averages, an upper bound. Neighbours are counted within 1.32 times the cation's usual distance to its three nearest anions, and their means are over the cations. The mean bond length averages each kind of bond's median. The formation energy is from the elements' crystals and molecules, whose runs had their own cutoff and k-meshes, with no correction. The electrons' responses are plain r²SCAN's. The spectrum is of independent electrons on a finer mesh, with the empty bands raised by HSE06's shift. Tauc's line is fitted where α is 30,000 to 200,000 per cm, and no gap is given where it ends well below the cells' lowest transitions. The index is at 633 nm, from ε∞ in a finite field, with that spectrum's dispersion.", "check_against_measurements": {"summary": "Against measurements on dense films and bulk glasses of oxides and oxynitrides, this method's mean error, and its root-mean-square error in a change, were: density 1% low and 5% (45 cases); Young's modulus 18% low and 21% (29 cases); index 1% high and 3% (34 cases); dielectric constant κ 3% low and 37% (76 cases); Tauc gap 13% low and 23% (31 cases, and 1 with no value). Over amorphous materials of all sorts, they were 1% high and 2% for 50 bond lengths, and 1% high and 13% for 53 coordination numbers. No formation energy or thermal conductivity was compared.", "properties": {"density": {"bar": "met", "least_change_taken_as_resolved": "12%"}, "Young's modulus": {"bar": "missed, with an error in a change of 21% (23% among films), against a bar of 11% and 64% for predicting no change", "least_change_taken_as_resolved": "26%"}, "refractive index": {"bar": "missed, with an error in a change of 4.1% among films, against a bar of 3.5% and 19% for predicting no change", "least_change_taken_as_resolved": "7%"}, "dielectric constant κ": {"bar": "missed, with an error in a change of 37% (45% among films), against a bar of 15% and 90% for predicting no change", "least_change_taken_as_resolved": "57%"}, "Tauc gap": {"bar": "missed, with an error in a change of 23%, against a bar of 9% and 39% for predicting no change", "least_change_taken_as_resolved": "26%"}, "mean bond length": {"bar": "missed, with an error in a change of 2.7% among films, against a bar of 2% and 22% for predicting no change", "least_change_taken_as_resolved": "4%"}, "mean coordination number": {"bar": "missed, with an error in a change of 13% (15% among films), against a bar of 10% and 69% for predicting no change", "least_change_taken_as_resolved": "17%"}}}, "atoms_in_the_cell": {"Ge": 7, "O": 69, "Ta": 22}, "density_g_per_cm3": 6.615, "youngs_modulus_gpa": 83.022, "mean_coordination": 5.207, "mean_bond_length_angstrom": 1.911, "formation_energy_ev_per_atom": -2.759, "static_dielectric_constant": 16.174, "refractive_index": 2.017, "tauc_gap_ev": 4.785, "bulk_modulus_gpa": 64.632, "shear_modulus_gpa": 32.281, "electronic_dielectric_constant": 3.911, "hse06_gap_between_levels_at_gamma_ev": 4.673, "failures": [], "structure_from_the_learned_potential": {"cubic_cell_side_angstrom": 11.212, "positions_angstrom": {"Ge": [[3.968, 2.542, 4.593], [2.457, 3.042, 8.206], [4.006, 2.87, 1.477], [7.572, 7.15, 9.716], [8.026, 3.005, 8.849], [3.651, 10.561, 3.91], [1.443, 10.507, 9.831]], "O": [[5.153, 3.129, 5.699], [1.262, 5.128, 10.899], [5.511, 5.256, 7.374], [5.079, 10.947, 7.149], [0.91, 0.876, 3.577], [9.832, 6.332, 3.755], [10.904, 1.878, 1.211], [3.181, 0.055, 2.364], [7.746, 3.153, 10.552], [11.174, 10.92, 8.96], [7.677, 9.929, 6.519], [3.343, 7.253, 6.54], [10.69, 3.887, 3.976], [9.791, 4.699, 1.375], [7.796, 3.652, 4.592], [4.795, 1.498, 0.711], [8.696, 6.323, 10.715], [6.503, 0.963, 2.731], [8.881, 0.871, 0.028], [4.439, 8.41, 9.12], [1.097, 8.984, 10.584], [6.851, 2.213, 7.83], [9.437, 1.983, 8.728], [0.615, 10.272, 1.663], [3.617, 6.926, 0.121], [3.331, 3.521, 9.611], [2.325, 3.018, 4.558], [3.305, 1.711, 7.394], [1.208, 0.171, 6.411], [2.633, 10.407, 8.523], [1.854, 0.482, 11.018], [9.365, 1.01, 3.868], [3.216, 5.992, 8.904], [9.704, 0.481, 6.542], [8.5, 4.479, 8.006], [10.577, 6.1, 8.915], [7.021, 1.066, 5.422], [7.856, 5.951, 6.048], [5.15, 10.0, 3.224], [4.476, 9.787, 0.359], [2.002, 5.613, 4.687], [4.136, 7.358, 3.547], [10.594, 9.916, 4.783], [8.311, 7.461, 8.132], [3.833, 0.788, 4.971], [3.035, 9.602, 5.231], [7.004, 8.699, 10.351], [9.904, 8.666, 2.485], [5.932, 7.844, 6.863], [5.938, 6.493, 9.712], [7.432, 5.693, 2.786], [10.847, 5.264, 6.263], [7.172, 8.078, 4.292], [6.891, 10.546, 0.84], [9.555, 9.366, 10.861], [7.493, 11.051, 8.95], [11.144, 7.002, 0.762], [5.548, 5.606, 4.562], [4.201, 4.42, 0.754], [10.281, 3.734, 10.433], [0.068, 2.371, 6.097], [1.984, 4.182, 7.001], [4.723, 2.954, 3.081], [2.316, 2.529, 1.597], [9.629, 7.727, 6.002], [5.946, 7.581, 1.423], [8.375, 2.921, 2.226], [1.003, 2.251, 8.715], [1.103, 7.993, 4.048]], "Ta": [[4.58, 6.89, 7.967], [10.465, 8.104, 4.161], [6.802, 0.337, 7.169], [7.617, 8.114, 6.189], [9.298, 2.718, 0.518], [9.151, 4.696, 3.165], [2.749, 7.278, 4.763], [6.369, 4.626, 5.831], [4.997, 8.107, 10.938], [1.263, 0.928, 1.623], [10.962, 8.863, 0.784], [10.892, 0.517, 4.96], [10.863, 1.221, 7.864], [9.527, 5.947, 7.314], [5.244, 11.093, 1.59], [7.698, 1.804, 3.826], [0.903, 3.991, 5.372], [6.132, 6.968, 3.168], [10.516, 5.586, 10.79], [3.049, 11.161, 6.873], [8.071, 10.516, 10.631], [3.05, 5.18, 10.605]]}}, "structure_relaxed_by_dft": {"cubic_cell_side_angstrom": 11.197, "positions_angstrom": {"Ge": [[3.973, 2.528, 4.587], [2.464, 3.037, 8.202], [4.024, 2.869, 1.468], [7.559, 7.13, 9.716], [7.999, 3.021, 8.846], [3.637, 10.541, 3.894], [1.445, 10.489, 9.827]], "O": [[5.15, 3.122, 5.697], [1.256, 5.102, 10.897], [5.503, 5.24, 7.378], [5.075, 10.93, 7.128], [0.92, 0.877, 3.574], [9.819, 6.33, 3.767], [10.885, 1.879, 1.216], [3.185, 0.084, 2.354], [7.711, 3.162, 10.551], [11.148, 10.911, 8.971], [7.67, 9.917, 6.494], [3.325, 7.228, 6.524], [10.684, 3.874, 3.967], [9.801, 4.679, 1.371], [7.807, 3.651, 4.595], [4.796, 1.498, 0.687], [8.68, 6.311, 10.732], [6.485, 0.935, 2.727], [8.872, 0.877, 0.013], [4.401, 8.393, 9.105], [1.1, 8.957, 10.568], [6.844, 2.229, 7.798], [9.421, 2.006, 8.73], [0.628, 10.266, 1.666], [3.59, 6.926, 0.116], [3.342, 3.497, 9.616], [2.334, 3.02, 4.534], [3.302, 1.709, 7.371], [1.198, 0.157, 6.414], [2.64, 10.391, 8.525], [1.854, 0.5, 11.002], [9.351, 0.997, 3.854], [3.194, 5.971, 8.899], [9.658, 0.511, 6.537], [8.454, 4.497, 7.991], [10.566, 6.106, 8.917], [7.006, 1.079, 5.403], [7.844, 5.96, 6.042], [5.132, 9.96, 3.204], [4.447, 9.778, 0.348], [1.964, 5.616, 4.678], [4.132, 7.327, 3.538], [10.584, 9.911, 4.81], [8.297, 7.462, 8.132], [3.823, 0.774, 4.962], [3.02, 9.57, 5.218], [6.985, 8.69, 10.331], [9.87, 8.675, 2.485], [5.919, 7.838, 6.868], [5.917, 6.478, 9.695], [7.438, 5.685, 2.772], [10.831, 5.231, 6.266], [7.188, 8.07, 4.278], [6.882, 10.537, 0.815], [9.554, 9.332, 10.856], [7.498, 11.047, 8.924], [11.146, 6.982, 0.802], [5.574, 5.588, 4.57], [4.238, 4.428, 0.762], [10.264, 3.733, 10.406], [0.077, 2.352, 6.076], [1.994, 4.173, 6.983], [4.744, 2.935, 3.077], [2.324, 2.55, 1.597], [9.63, 7.706, 6.021], [5.935, 7.565, 1.419], [8.348, 2.931, 2.222], [0.998, 2.259, 8.703], [1.092, 7.995, 4.007]], "Ta": [[4.566, 6.87, 7.956], [10.44, 8.116, 4.16], [6.806, 0.34, 7.144], [7.605, 8.093, 6.183], [9.287, 2.721, 0.512], [9.141, 4.694, 3.168], [2.738, 7.284, 4.747], [6.388, 4.597, 5.852], [4.986, 8.103, 10.92], [1.271, 0.942, 1.626], [10.963, 8.846, 0.799], [10.883, 0.542, 4.967], [10.84, 1.223, 7.863], [9.522, 5.959, 7.312], [5.235, 11.078, 1.577], [7.691, 1.804, 3.8], [0.914, 3.998, 5.355], [6.13, 6.954, 3.167], [10.514, 5.581, 10.792], [3.051, 11.134, 6.867], [8.075, 10.493, 10.604], [3.052, 5.171, 10.607]]}}, "run_times": ["melt and quench on the learned potential PET-MAD-S 1.6 (with VASP's single points, to correct its pressure), 6 runs (98 to 102 atoms): 7,724 to 9,887 s each on 4 vCPUs (AMD EPYC, Intel Xeon).", "r²SCAN+rVV10 relaxation in VASP, 6 runs (98 to 102 atoms): 776 to 4,924 s each on 16 vCPUs (AMD EPYC, Intel Xeon).", "r²SCAN response to a field in VASP, 4 runs (98 to 102 atoms): 1,460 to 3,845 s each on 16 vCPUs (AMD EPYC, Intel Xeon).", "r²SCAN+rVV10 force constants in VASP, 4 runs (98 to 102 atoms): 1,267 to 1,437 s each on 16 vCPUs (AMD EPYC).", "r²SCAN+rVV10 elastic constants in VASP, 5 runs (98 to 102 atoms): 1,728 to 2,429 s each on 16 vCPUs (AMD EPYC, Intel Xeon).", "HSE06 levels in VASP, 4 runs (98 to 102 atoms): 267 to 351 s each on 16 vCPUs (AMD EPYC, Intel Xeon).", "r²SCAN optical spectrum in VASP, 4 runs (98 to 102 atoms): 983 to 1,313 s each on 16 vCPUs (AMD EPYC, Intel Xeon).", "r²SCAN+rVV10 elastic constants in VASP, with no result: 1,913 s on 16 vCPUs (Intel Xeon)."]}